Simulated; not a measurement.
{"material": "amorphous AlLaO₃ on Ga₂AsSb", "family": "amorphous insulators on silicon, germanium and other cubic channels", "design": {"channel": "Ga2AsSb", "host": "La", "guest": "Al", "share": 0.5, "nitrogen": 0}, "what": "one periodic stack of amorphous AlLaO₃ and Ga₂AsSb(001), with two interfaces", "formula": "Al29Ga48La29As20O99Sb20", "method": "A stack is periodic, with two abrupt interfaces on Ga₂AsSb(001), and has no native oxide, interlayer, hydrogen or fixed charge. Both of the channel's faces end in Ga. The insulator has just enough extra anions to take the electrons of the faces' cut bonds. The channel is an unstrained, ordered cell of eight atoms, and not a random alloy. The insulator was melted and quenched between the faces by the learned potential PET-MAD, with every mass set to 25 u, under restraints that keep the channel whole, its back bonds free of anions, the anions apart and the film unpolarised. Then r²SCAN relaxed it for up to about eight steps at one k-point, with the channel's inner planes held, and lined up the two sides by the potentials at their atoms. The insulator's edges are medians over 6 cells of the glass alone, which PET-MAD quenched and r²SCAN relaxed. They are from PBE0 with 1/ε∞ of exact exchange, in one snapshot of PET-MAD's zero-point and 300 K vibrations. The channel's edges are HSE06's at r²SCAN's lattice, with the valence edge raised as spin–orbit coupling raises r²SCAN's. The code is our DFT code, but for the channel's lattice and spin–orbit shift and the glass's ε∞, which are VASP's.", "check_against_measurements": {"summary": "This method failed its check, against internal photoemission from one group on 12 channels and photoemission from seven groups on silicon. Between channels, a change in the insulator's conduction edge over the channel's valence edge was 0.68 eV off (root mean square), where 0.5 was allowed and predicting no change gives 0.70. A change of insulator was 0.69 eV off for electrons, against 0.64, and 0.87 for holes, against 0.92. Without silica, both were about twice as far off as predicting no change. Against internal photoemission, the conduction edges of insulators other than silica lay 0.5 eV too low on silicon, on average, and 0.5 eV too high on germanium. Barriers for holes were 0.7 eV too high on average, and Al₂O₃'s and HfO₂'s on silicon 0.9 to 2.3 eV too high. Nine of the alloy channels weren't compared, SiGe among them. The channel's gap, which the barrier for electrons subtracts, is unchecked, as are the density, the permittivity and the bonds.", "properties": {}}, "caveats": ["The potential feels no long-range field, and it sets where the ions near the interface end up, and so the interface's dipole. Melting eight pairs again in r²SCAN moved their mean barriers by up to 0.7 eV, and the standard errors leave that out.", "A stack has a gap if r²SCAN gives it over 0.3 eV at its one k-point. The others are averaged in, and the mean is unsound if they are the majority.", "By our own rule, a cell is partly crystallised if its cations' strongest Bragg peak is over half a perfect crystal's. Glassy ones have 0.15 to 0.4 of it, and some lie between.", "The hybrid's gaps of these glasses can miss those of real films by about 2 eV either way. Silica's is 9.9 eV against a measured 8.9 (Afanas'ev and Stesmans, 2000)."], "this_stack": {"electron_barrier_ev": 2.876, "hole_barrier_ev": 2.862, "r2scan_gap_at_one_k_point_ev": 1.339}, "mean_of_all_stacks": {"electron_barrier_ev": 2.768, "hole_barrier_ev": 2.972, "percent_with_a_gap": 90.0}, "partly_crystallised": false, "strongest_bragg_peak_of_the_cations": 0.163, "mean_atom_of_the_channel_faces": {"bonds_to_insulator_anions": 2.0, "bonds_to_insulator_cations": 0.062, "bonds_along_the_face": 0.0, "share_with_under_four_bonds": 0.0}, "largest_force_left_ev_angstrom": 0.12, "quench_ps": 13.8, "structure_from_learned_potential": {"lattice_angstrom": [[11.814, 0.0, 0.0], [0.0, 11.814, 0.0], [0.0, 0.0, 33.705]], "sites_fractional": [["Ga", 0.0322, 0.021, 0.4494], ["Ga", 0.2587, 0.3129, 0.4398], ["Ga", 0.0262, 0.5141, 0.4325], ["Ga", 0.2173, 0.7195, 0.4359], ["Ga", 0.552, 0.0244, 0.4314], ["Ga", 0.7509, 0.2521, 0.4381], ["Ga", 0.506, 0.4771, 0.434], ["Ga", 0.7329, 0.7712, 0.4359], ["As", 0.1333, 0.3885, 0.3889], ["Sb", 0.3704, 0.134, 0.4017], ["As", 0.1205, 0.8753, 0.3986], ["Sb", 0.3873, 0.6308, 0.3958], ["As", 0.6355, 0.3709, 0.3929], ["Sb", 0.9043, 0.1379, 0.397], ["As", 0.6322, 0.8841, 0.3865], ["Sb", 0.872, 0.6349, 0.3972], ["Ga", 0.0199, 0.2579, 0.3483], ["Ga", 0.2436, 0.9994, 0.3538], ["Ga", 0.0088, 0.755, 0.3516], ["Ga", 0.2541, 0.5127, 0.3489], ["Ga", 0.5066, 0.2465, 0.3515], ["Ga", 0.7587, 0.0153, 0.35], ["Ga", 0.5113, 0.7523, 0.3486], ["Ga", 0.7456, 0.5054, 0.3508], ["As", 0.125, 0.125, 0.3067], ["Sb", 0.375, 0.375, 0.3067], ["As", 0.125, 0.625, 0.3067], ["Sb", 0.375, 0.875, 0.3067], ["As", 0.625, 0.125, 0.3067], ["Sb", 0.875, 0.375, 0.3067], ["As", 0.625, 0.625, 0.3067], ["Sb", 0.875, 0.875, 0.3067], ["Ga", 0.0087, 0.0, 0.2629], ["Ga", 0.2413, 0.25, 0.2629], ["Ga", 0.0087, 0.5, 0.2629], ["Ga", 0.2413, 0.75, 0.2629], ["Ga", 0.5087, 0.0, 0.2629], ["Ga", 0.7413, 0.25, 0.2629], ["Ga", 0.5087, 0.5, 0.2629], ["Ga", 0.7413, 0.75, 0.2629], ["As", 0.125, 0.375, 0.2191], ["Sb", 0.375, 0.125, 0.2191], ["As", 0.125, 0.875, 0.2191], ["Sb", 0.375, 0.625, 0.2191], ["As", 0.625, 0.375, 0.2191], ["Sb", 0.875, 0.125, 0.2191], ["As", 0.625, 0.875, 0.2191], ["Sb", 0.875, 0.625, 0.2191], ["Ga", 0.0087, 0.25, 0.1753], ["Ga", 0.2413, 0.0, 0.1753], ["Ga", 0.0087, 0.75, 0.1753], ["Ga", 0.2413, 0.5, 0.1753], ["Ga", 0.5087, 0.25, 0.1753], ["Ga", 0.7413, 0.0, 0.1753], ["Ga", 0.5087, 0.75, 0.1753], ["Ga", 0.7413, 0.5, 0.1753], ["As", 0.125, 0.125, 0.1314], ["Sb", 0.375, 0.375, 0.1314], ["As", 0.125, 0.625, 0.1314], ["Sb", 0.375, 0.875, 0.1314], ["As", 0.625, 0.125, 0.1314], ["Sb", 0.875, 0.375, 0.1314], ["As", 0.625, 0.625, 0.1314], ["Sb", 0.875, 0.875, 0.1314], ["Ga", 0.0106, 0.9985, 0.0862], ["Ga", 0.2384, 0.2512, 0.0845], ["Ga", 0.0066, 0.5032, 0.0854], ["Ga", 0.2387, 0.7515, 0.0886], ["Ga", 0.5005, 0.0114, 0.088], ["Ga", 0.7448, 0.2426, 0.0899], ["Ga", 0.5132, 0.4962, 0.0886], ["Ga", 0.7433, 0.7487, 0.0868], ["As", 0.1211, 0.3804, 0.0385], ["Sb", 0.3722, 0.1302, 0.0373], ["As", 0.1236, 0.8673, 0.0411], ["Sb", 0.3866, 0.6353, 0.0485], ["As", 0.6239, 0.3563, 0.0479], ["Sb", 0.8767, 0.1288, 0.0421], ["As", 0.6249, 0.8884, 0.0491], ["Sb", 0.8744, 0.6266, 0.0378], ["Ga", 0.9657, 0.2864, 0.9947], ["Ga", 0.2634, 0.9679, 0.9981], ["Ga", 0.0419, 0.7176, 0.9917], ["Ga", 0.2456, 0.5241, 0.0047], ["Ga", 0.538, 0.2324, 0.994], ["Ga", 0.723, 0.0125, 0.0013], ["Ga", 0.4904, 0.7935, 0.0062], ["Ga", 0.7444, 0.4653, 0.005], ["O", 0.3039, 0.5888, 0.5248], ["O", 0.1666, 0.6669, 0.5969], ["La", 0.5562, 0.9545, 0.9248], ["La", 0.7277, 0.1674, 0.8254], ["O", 0.2286, 0.3673, 0.57], ["O", 0.5618, 0.7672, 0.9585], ["O", 0.4968, 0.5452, 0.9083], ["O", 0.2836, 0.2465, 0.7219], ["Al", 0.9654, 0.0128, 0.603], ["O", 0.413, 0.2364, 0.6052], ["O", 0.3248, 0.378, 0.6586], ["O", 0.1721, 0.386, 0.8064], ["O", 0.6341, 0.6303, 0.56], ["O", 0.1324, 0.6043, 0.4574], ["La", 0.6668, 0.3391, 0.7238], ["O", 0.7911, 0.6616, 0.6803], ["Al", 0.1723, 0.6923, 0.6478], ["La", 0.0115, 0.0711, 0.8342], ["O", 0.3537, 0.9373, 0.8178], ["Al", 0.1063, 0.1342, 0.6664], ["O", 0.1728, 0.7389, 0.895], ["O", 0.5432, 0.0957, 0.8153], ["La", 0.3838, 0.7814, 0.7209], ["La", 0.3151, 0.979, 0.4927], ["La", 0.875, 0.8106, 0.5494], ["O", 0.3861, 0.5884, 0.7504], ["La", 0.2535, 0.9444, 0.8846], ["O", 0.2647, 0.8387, 0.5521], ["La", 0.1118, 0.5319, 0.5296], ["O", 0.7669, 0.2969, 0.4952], ["O", 0.786, 0.5331, 0.5219], ["La", 0.8922, 0.2998, 0.6113], ["O", 0.7012, 0.3564, 0.7937], ["O", 0.3633, 0.6106, 0.8339], ["La", 0.7418, 0.7036, 0.9386], ["La", 0.3607, 0.9409, 0.6218], ["O", 0.1668, 0.6352, 0.977], ["Al", 0.0311, 0.7913, 0.897], ["O", 0.2465, 0.14, 0.6479], ["O", 0.4411, 0.4588, 0.5928], ["Al", 0.3448, 0.2328, 0.6724], ["O", 0.7774, 0.9376, 0.9578], ["Al", 0.1313, 0.7856, 0.5679], ["O", 0.5611, 0.7021, 0.6969], ["O", 0.8373, 0.5435, 0.8123], ["O", 0.6415, 0.7065, 0.4769], ["O", 0.5177, 0.8639, 0.7704], ["O", 0.4788, 0.7724, 0.5264], ["O", 0.2175, 0.8595, 0.7484], ["La", 0.3033, 0.241, 0.8192], ["O", 0.5571, 0.493, 0.4868], ["Al", 0.5995, 0.8444, 0.5007], ["O", 0.7081, 0.0715, 0.5226], ["O", 0.8287, 0.9924, 0.8458], ["O", 0.7419, 0.8798, 0.4778], ["La", 0.0584, 0.8759, 0.703], ["O", 0.8797, 0.9252, 0.7246], ["O", 0.4571, 0.9479, 0.6785], ["O", 0.4894, 0.1973, 0.6827], ["O", 0.5417, 0.0417, 0.5852], ["La", 0.2535, 0.4526, 0.7252], ["La", 0.8625, 0.358, 0.9036], ["O", 0.2301, 0.8316, 0.6575], ["O", 0.0291, 0.6994, 0.664], ["La", 0.8586, 0.1193, 0.7133], ["Al", 0.9719, 0.387, 0.6957], ["La", 0.9799, 0.0117, 0.9541], ["O", 0.2924, 0.7891, 0.4765], ["O", 0.5367, 0.2457, 0.5349], ["Al", 0.5604, 0.7601, 0.5705], ["Al", 0.7769, 0.0231, 0.4805], ["O", 0.2006, 0.0876, 0.7856], ["O", 0.3571, 0.5041, 0.9663], ["O", 0.3285, 0.3479, 0.878], ["Al", 0.3319, 0.3632, 0.6066], ["O", 0.0057, 0.1449, 0.5843], ["Al", 0.9052, 0.6205, 0.6505], ["La", 0.4477, 0.5901, 0.6438], ["O", 0.9676, 0.4454, 0.4757], ["O", 0.4003, 0.0585, 0.745], ["O", 0.6528, 0.0498, 0.7239], ["La", 0.9604, 0.372, 0.7927], ["Al", 0.6907, 0.0278, 0.5735], ["Al", 0.868, 0.4067, 0.5102], ["O", 0.6868, 0.1047, 0.4471], ["La", 0.1355, 0.2076, 0.5381], ["O", 0.2011, 0.139, 0.8709], ["O", 0.8522, 0.384, 0.9768], ["O", 0.4051, 0.0728, 0.9129], ["O", 0.7378, 0.4225, 0.5937], ["Al", 0.3351, 0.7314, 0.5224], ["Al", 0.2533, 0.1085, 0.7378], ["La", 0.3492, 0.6918, 0.9314], ["O", 0.0406, 0.7197, 0.5324], ["Al", 0.8906, 0.5959, 0.8574], ["O", 0.8956, 0.1572, 0.7781], ["O", 0.6922, 0.2902, 0.8795], ["Al", 0.683, 0.2182, 0.5313], ["La", 0.6013, 0.3086, 0.6247], ["La", 0.5308, 0.7596, 0.8355], ["La", 0.3953, 0.4126, 0.5207], ["Al", 0.7609, 0.5548, 0.5759], ["O", 0.0329, 0.9426, 0.8968], ["Al", 0.7934, 0.8481, 0.8481], ["O", 0.3274, 0.1016, 0.5452], ["O", 0.9623, 0.3753, 0.5491], ["O", 0.8568, 0.6477, 0.5982], ["O", 0.1872, 0.0269, 0.9552], ["O", 0.1502, 0.0748, 0.4793], ["Al", 0.5029, 0.4737, 0.9547], ["La", 0.5349, 0.3992, 0.8658], ["Al", 0.6492, 0.5877, 0.5077], ["O", 0.636, 0.5274, 0.9722], ["La", 0.7053, 0.8463, 0.7387], ["O", 0.9905, 0.214, 0.9469], ["La", 0.2895, 0.2099, 0.9278], ["O", 0.1351, 0.0628, 0.7112], ["La", 0.2065, 0.5095, 0.8575], ["O", 0.429, 0.3891, 0.8005], ["O", 0.9111, 0.7485, 0.8649], ["O", 0.0019, 0.0284, 0.6532], ["Al", 0.5122, 0.0631, 0.7059], ["O", 0.6594, 0.8622, 0.5522], ["O", 0.8, 0.5579, 0.897], ["O", 0.9719, 0.7708, 0.9463], ["O", 0.3705, 0.8662, 0.9777], ["O", 0.2717, 0.6135, 0.676], ["O", 0.9217, 0.0087, 0.4873], ["O", 0.035, 0.8934, 0.5824], ["O", 0.7477, 0.2491, 0.6661], ["O", 0.8232, 0.9727, 0.5912], ["O", 0.4986, 0.3228, 0.9515], ["O", 0.7237, 0.1914, 0.5814], ["O", 0.8632, 0.3429, 0.7283], ["Al", 0.4555, 0.1506, 0.5652], ["O", 0.9231, 0.2577, 0.8494], ["O", 0.4732, 0.7657, 0.6107], ["O", 0.5792, 0.563, 0.8149], ["Al", 0.2219, 0.9347, 0.7928], ["O", 0.0188, 0.256, 0.6722], ["O", 0.725, 0.8003, 0.8048], ["Al", 0.4356, 0.5368, 0.7957], ["O", 0.6115, 0.1027, 0.9774], ["O", 0.0671, 0.4431, 0.7297], ["Al", 0.4652, 0.9965, 0.7891], ["O", 0.6889, 0.5329, 0.7424], ["O", 0.681, 0.8186, 0.8834], ["O", 0.1219, 0.9091, 0.828], ["O", 0.0112, 0.5087, 0.8623], ["Al", 0.6672, 0.5971, 0.6964], ["O", 0.212, 0.333, 0.4912], ["O", 0.5155, 0.9502, 0.478], ["O", 0.9342, 0.472, 0.6547], ["O", 0.4293, 0.8286, 0.8904], ["O", 0.6035, 0.4778, 0.6708], ["Al", 0.7053, 0.5084, 0.793], ["O", 0.3964, 0.3784, 0.4502]]}, "structure_after_r2scan": {"lattice_angstrom": [[11.814, 0.0, 0.0], [0.0, 11.814, 0.0], [0.0, 0.0, 33.705]], "sites_fractional": [["Ga", 0.0224, 0.0162, 0.4471], ["Ga", 0.2511, 0.3049, 0.4395], ["Ga", 0.0167, 0.5049, 0.4326], ["Ga", 0.2085, 0.7092, 0.4361], ["Ga", 0.5431, 0.015, 0.431], ["Ga", 0.7419, 0.2433, 0.4379], ["Ga", 0.4974, 0.4682, 0.4342], ["Ga", 0.7273, 0.7645, 0.4359], ["As", 0.1289, 0.3855, 0.3884], ["Sb", 0.3671, 0.1298, 0.4014], ["As", 0.1153, 0.8686, 0.3986], ["Sb", 0.3832, 0.6268, 0.3967], ["As", 0.6312, 0.367, 0.3929], ["Sb", 0.899, 0.1373, 0.3961], ["As", 0.6293, 0.8791, 0.3859], ["Sb", 0.8676, 0.6313, 0.3974], ["Ga", 0.0176, 0.2559, 0.3477], ["Ga", 0.2403, 0.9959, 0.3543], ["Ga", 0.0053, 0.7509, 0.3512], ["Ga", 0.2518, 0.5102, 0.3491], ["Ga", 0.5037, 0.2433, 0.3516], ["Ga", 0.7564, 0.0127, 0.3502], ["Ga", 0.5071, 0.748, 0.3487], ["Ga", 0.7423, 0.5024, 0.3509], ["As", 0.125, 0.125, 0.3067], ["Sb", 0.375, 0.375, 0.3067], ["As", 0.125, 0.625, 0.3067], ["Sb", 0.375, 0.875, 0.3067], ["As", 0.625, 0.125, 0.3067], ["Sb", 0.875, 0.375, 0.3067], ["As", 0.625, 0.625, 0.3067], ["Sb", 0.875, 0.875, 0.3067], ["Ga", 0.0087, 0.0, 0.2629], ["Ga", 0.2413, 0.25, 0.2629], ["Ga", 0.0087, 0.5, 0.2629], ["Ga", 0.2413, 0.75, 0.2629], ["Ga", 0.5087, 0.0, 0.2629], ["Ga", 0.7413, 0.25, 0.2629], ["Ga", 0.5087, 0.5, 0.2629], ["Ga", 0.7413, 0.75, 0.2629], ["As", 0.125, 0.375, 0.2191], ["Sb", 0.375, 0.125, 0.2191], ["As", 0.125, 0.875, 0.2191], ["Sb", 0.375, 0.625, 0.2191], ["As", 0.625, 0.375, 0.2191], ["Sb", 0.875, 0.125, 0.2191], ["As", 0.625, 0.875, 0.2191], ["Sb", 0.875, 0.625, 0.2191], ["Ga", 0.0087, 0.25, 0.1753], ["Ga", 0.2413, 0.0, 0.1753], ["Ga", 0.0087, 0.75, 0.1753], ["Ga", 0.2413, 0.5, 0.1753], ["Ga", 0.5087, 0.25, 0.1753], ["Ga", 0.7413, 0.0, 0.1753], ["Ga", 0.5087, 0.75, 0.1753], ["Ga", 0.7413, 0.5, 0.1753], ["As", 0.125, 0.125, 0.1314], ["Sb", 0.375, 0.375, 0.1314], ["As", 0.125, 0.625, 0.1314], ["Sb", 0.375, 0.875, 0.1314], ["As", 0.625, 0.125, 0.1314], ["Sb", 0.875, 0.375, 0.1314], ["As", 0.625, 0.625, 0.1314], ["Sb", 0.875, 0.875, 0.1314], ["Ga", 0.0102, 0.9975, 0.0857], ["Ga", 0.2378, 0.2502, 0.0845], ["Ga", 0.0074, 0.5019, 0.0862], ["Ga", 0.2368, 0.7522, 0.0898], ["Ga", 0.4986, 0.0122, 0.0878], ["Ga", 0.7445, 0.2423, 0.0899], ["Ga", 0.5152, 0.4944, 0.0888], ["Ga", 0.7424, 0.7489, 0.0867], ["As", 0.1179, 0.3761, 0.04], ["Sb", 0.3664, 0.1261, 0.0366], ["As", 0.1176, 0.8592, 0.0423], ["Sb", 0.3831, 0.6331, 0.0513], ["As", 0.6204, 0.3519, 0.048], ["Sb", 0.8711, 0.1237, 0.042], ["As", 0.6183, 0.8837, 0.0495], ["Sb", 0.8725, 0.6205, 0.0394], ["Ga", 0.966, 0.2791, 0.9952], ["Ga", 0.2541, 0.9584, 0.9991], ["Ga", 0.0348, 0.7052, 0.9921], ["Ga", 0.2447, 0.5192, 0.0082], ["Ga", 0.5316, 0.2281, 0.993], ["Ga", 0.7131, 0.0058, 0.0012], ["Ga", 0.4806, 0.7872, 0.0074], ["Ga", 0.7474, 0.4589, 0.0064], ["O", 0.2951, 0.5749, 0.5258], ["O", 0.1547, 0.6477, 0.5976], ["La", 0.5225, 0.9493, 0.9259], ["La", 0.704, 0.1518, 0.8255], ["O", 0.2143, 0.3499, 0.5695], ["O", 0.5473, 0.7604, 0.9592], ["O", 0.4929, 0.5452, 0.9125], ["O", 0.2664, 0.2307, 0.7231], ["Al", 0.9536, 0.9954, 0.6024], ["O", 0.3951, 0.2134, 0.6055], ["O", 0.3065, 0.3581, 0.6582], ["O", 0.1421, 0.3725, 0.8076], ["O", 0.6243, 0.6178, 0.5595], ["O", 0.1234, 0.5943, 0.4572], ["La", 0.6497, 0.3208, 0.722], ["O", 0.7714, 0.6429, 0.6806], ["Al", 0.157, 0.6734, 0.6484], ["La", 0.9874, 0.054, 0.8336], ["O", 0.331, 0.9159, 0.8175], ["Al", 0.0892, 0.1167, 0.6673], ["O", 0.1507, 0.717, 0.8942], ["O", 0.5304, 0.059, 0.8181], ["La", 0.3627, 0.7589, 0.7216], ["La", 0.3033, 0.9658, 0.4913], ["La", 0.862, 0.7882, 0.5514], ["O", 0.3551, 0.5718, 0.757], ["La", 0.2303, 0.926, 0.8836], ["O", 0.2527, 0.8221, 0.5533], ["La", 0.1032, 0.5144, 0.5296], ["O", 0.7551, 0.2844, 0.4952], ["O", 0.7769, 0.5197, 0.5219], ["La", 0.8788, 0.2808, 0.6104], ["O", 0.6842, 0.3377, 0.791], ["O", 0.3481, 0.5913, 0.8419], ["La", 0.7247, 0.6967, 0.9386], ["La", 0.3476, 0.9241, 0.6229], ["O", 0.1617, 0.6241, 0.9789], ["Al", 0.0107, 0.7716, 0.8972], ["O", 0.232, 0.1174, 0.6511], ["O", 0.428, 0.434, 0.5925], ["Al", 0.3283, 0.2153, 0.6738], ["O", 0.7727, 0.9272, 0.9597], ["Al", 0.1199, 0.7674, 0.5688], ["O", 0.5353, 0.6778, 0.6956], ["O", 0.812, 0.5268, 0.8121], ["O", 0.6363, 0.6958, 0.4763], ["O", 0.4961, 0.8416, 0.7704], ["O", 0.4691, 0.7582, 0.5251], ["O", 0.1958, 0.8435, 0.7479], ["La", 0.2688, 0.232, 0.8225], ["O", 0.5487, 0.4819, 0.4869], ["Al", 0.5898, 0.8329, 0.5], ["O", 0.6937, 0.0587, 0.5215], ["O", 0.8074, 0.9785, 0.8468], ["O", 0.7337, 0.8712, 0.4776], ["La", 0.0395, 0.8583, 0.7024], ["O", 0.8605, 0.9066, 0.7246], ["O", 0.4431, 0.9299, 0.6795], ["O", 0.4727, 0.1808, 0.6841], ["O", 0.5295, 0.0267, 0.5846], ["La", 0.2329, 0.4374, 0.7255], ["La", 0.8369, 0.3499, 0.9027], ["O", 0.2149, 0.8124, 0.6579], ["O", 0.0133, 0.6795, 0.6647], ["La", 0.8418, 0.1018, 0.7134], ["Al", 0.9553, 0.3691, 0.6951], ["La", 0.965, 0.9946, 0.9538], ["O", 0.2791, 0.7766, 0.4777], ["O", 0.5248, 0.2323, 0.5362], ["Al", 0.5483, 0.7471, 0.5696], ["Al", 0.7669, 0.015, 0.4799], ["O", 0.1837, 0.071, 0.7867], ["O", 0.3612, 0.4997, 0.9718], ["O", 0.2834, 0.3396, 0.8832], ["Al", 0.3162, 0.3411, 0.6065], ["O", 0.9975, 0.1267, 0.5839], ["Al", 0.8876, 0.602, 0.6514], ["La", 0.4301, 0.5723, 0.6413], ["O", 0.9564, 0.4323, 0.4747], ["O", 0.3821, 0.0411, 0.7458], ["O", 0.6346, 0.0331, 0.7257], ["La", 0.9323, 0.354, 0.792], ["Al", 0.6786, 0.0106, 0.5722], ["Al", 0.8578, 0.3934, 0.5096], ["O", 0.6779, 0.0964, 0.4459], ["La", 0.12, 0.1953, 0.5358], ["O", 0.1629, 0.1201, 0.8715], ["O", 0.8497, 0.373, 0.9767], ["O", 0.3704, 0.0625, 0.9141], ["O", 0.7229, 0.4029, 0.5915], ["Al", 0.3246, 0.7181, 0.5231], ["Al", 0.234, 0.0925, 0.7387], ["La", 0.3394, 0.6745, 0.9301], ["O", 0.0288, 0.7016, 0.5334], ["Al", 0.8613, 0.5818, 0.8573], ["O", 0.8733, 0.1418, 0.7787], ["O", 0.6659, 0.2809, 0.8781], ["Al", 0.6712, 0.2048, 0.5314], ["La", 0.5854, 0.2882, 0.6233], ["La", 0.5142, 0.7443, 0.8365], ["La", 0.3871, 0.3987, 0.5209], ["Al", 0.7472, 0.5369, 0.5757], ["O", 0.0139, 0.9221, 0.8968], ["Al", 0.7715, 0.8355, 0.8489], ["O", 0.3142, 0.0896, 0.5427], ["O", 0.9519, 0.3576, 0.5481], ["O", 0.8419, 0.6288, 0.5993], ["O", 0.167, 0.0018, 0.9565], ["O", 0.1421, 0.0672, 0.4768], ["Al", 0.5062, 0.4769, 0.9593], ["La", 0.5038, 0.3861, 0.8734], ["Al", 0.6416, 0.5765, 0.5071], ["O", 0.6379, 0.5319, 0.9764], ["La", 0.6861, 0.8288, 0.739], ["O", 0.012, 0.206, 0.9496], ["La", 0.2287, 0.1925, 0.9293], ["O", 0.1099, 0.0507, 0.7136], ["La", 0.174, 0.5014, 0.8588], ["O", 0.4034, 0.3721, 0.8075], ["O", 0.8868, 0.7331, 0.8661], ["O", 0.9854, 0.0117, 0.6532], ["Al", 0.4947, 0.0461, 0.707], ["O", 0.6469, 0.8501, 0.5516], ["O", 0.7707, 0.5444, 0.8967], ["O", 0.9588, 0.7541, 0.9475], ["O", 0.3649, 0.8634, 0.9788], ["O", 0.2573, 0.5959, 0.6772], ["O", 0.9117, 0.0113, 0.4849], ["O", 0.022, 0.8732, 0.5837], ["O", 0.7313, 0.2295, 0.665], ["O", 0.8119, 0.9563, 0.59], ["O", 0.5146, 0.3287, 0.9521], ["O", 0.7142, 0.1741, 0.5809], ["O", 0.8467, 0.3234, 0.7271], ["Al", 0.4415, 0.1335, 0.5645], ["O", 0.8984, 0.2417, 0.8511], ["O", 0.4598, 0.7491, 0.6095], ["O", 0.5574, 0.5451, 0.8161], ["Al", 0.1997, 0.9174, 0.7925], ["O", 0.003, 0.2396, 0.6714], ["O", 0.7072, 0.7843, 0.8053], ["Al", 0.4113, 0.5192, 0.8012], ["O", 0.6021, 0.0958, 0.9771], ["O", 0.0475, 0.4273, 0.7296], ["Al", 0.4439, 0.9742, 0.7895], ["O", 0.6648, 0.5163, 0.7421], ["O", 0.6591, 0.8091, 0.8837], ["O", 0.0983, 0.8908, 0.8271], ["O", 0.9791, 0.4932, 0.8651], ["Al", 0.6462, 0.578, 0.6955], ["O", 0.2018, 0.3281, 0.4905], ["O", 0.5049, 0.9373, 0.4766], ["O", 0.9162, 0.4535, 0.6543], ["O", 0.4082, 0.818, 0.891], ["O", 0.5856, 0.4586, 0.6692], ["Al", 0.68, 0.4895, 0.7927], ["O", 0.3895, 0.368, 0.4498]]}, "definitions": "The barrier for holes is the channel's valence edge less the insulator's, and that for electrons is the insulator's conduction edge less the channel's. By our own rule, the glass's valence edge passes over one filled level for every 20 anions, which in oxides usually puts it 0.2 to 0.7 eV under the highest, and with nitrogen can put it further. Its conduction edge passes over up to as many empty levels that are spread over fewer than ten atoms.", "run_times": ["r²SCAN and HSE06 on the channel's crystal in our DFT code (8 atoms): 91 s on 16 vCPUs (AMD EPYC).", "melt, quench and vibrations of the glass with PET-MAD, 6 runs (105 atoms): 854 to 948 s each on 4 vCPUs (Intel Xeon).", "r²SCAN relaxation of the glass in our DFT code, 6 runs (105 atoms): 147 to 746 s each on 16 vCPUs (AMD EPYC, Intel Xeon).", "levels of the glass in our DFT code, once with HSE06 and twice with dielectric-dependent PBE0, 6 runs (105 atoms): 318 to 396 s each on 16 vCPUs (AMD EPYC, Intel Xeon).", "melt and quench of the insulator on the channel with PET-MAD, 10 runs (245 atoms): 863 to 1,622 s each on 16 vCPUs (AMD EPYC, Intel Xeon).", "r²SCAN relaxation of the stack in our DFT code, 10 runs (245 atoms): 279 to 621 s each on 16 vCPUs (AMD EPYC, Intel Xeon)."]}